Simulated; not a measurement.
{"material": "amorphous SiO₂/largely crystalline HfO₂ with an oxide layer of 50% Sr and 50% V", "family": "dipole layers between amorphous silica and largely crystalline hafnia", "design": {"dopant": "V", "codopant": "Sr", "share": 50}, "added_cations_1e14_per_cm2": {"Sr": 3.63, "V": 3.63}, "method": "Learned potentials made this structure. NEP89 quenched the two films, and PET-MAD relaxed them, and then, with every mass set to 25 u, melted the middle of the stack at 5000 K, held it at 3200 K for 4.5 ps, cooled it to 1400 K in 9 ps and then to 100 K, and relaxed it. r²SCAN at 500 eV (PAW, Γ point, dipole correction) then relaxed it for up to 12 steps, towards 0.12 eV/Å. Atoms tagged 0 stayed where the potentials put them, and those tagged 2 moved as one body. The undoped stacks' and crystalline oxides' values were calculated beforehand in the DFT code, with the same PAW files. A threshold shift is the vacuum step of a blank, which is the same stack with a layer of HfO₂, less this stack's.", "check_against_measurements": "This method missed its check: for six elements, differences between mean shifts were 0.32 V off, where 0.25 was allowed and predicting no change gives 0.44. That supports a large change's direction, and not its size. The other quantities are unchecked. Measured with Sr alone, in other stacks: the most negative of five caps of unknown dose (Kirsch et al., Applied Physics Letters, 2008), whose shifts were 0.25 to 0.6 V in size (Sivasubramani et al., VLSI Symposium 2007). No measured shift was compared for V.", "limits": "There is no silicon channel, gate metal or fixed charge, and the layer was put at the interface by hand. The potentials have no explicit long-range electrostatics. PET-MAD's energies favour large dipoles more than r²SCAN's do, so it probably exaggerates differences between layers. The slab's free faces can set its gap. The melt's height is fixed by an assumed volume for each oxide, which the added thickness mostly repeats.", "note": "This is one small glass. Its step scatters from glass to glass by 0.6 to 1.2 V, depending on the layer, so only the mean of many is a prediction. A state's shares are as the DFT code divides it among the atoms, and another division would give other shares.", "zero_of_the_shifts": "The blank only adds HfO₂ to HfO₂, which should shift nothing, yet its vacuum step lies 0.26 ± 0.05 V from that of the stack with no layer, for an unknown cause. So the zero of these shifts is unsure by about that much, and those from the blank were mostly more negative than the measured ones.", "threshold_shift_of_all_cells_V": {"mean": -0.648, "standard_error": 0.08, "cells": 126, "mean_from_the_stack_with_no_layer": -0.387}, "r2SCAN": {"vacuum_step_hafnia_less_silica_eV": -1.199, "slab_gap_eV": 2.129, "highest_filled_state_shares": {"O": 0.94, "Si": 0.05, "Hf": 0.0, "Sr": 0.01, "V": 0.0}, "lowest_empty_state_shares": {"O": 0.28, "Si": 0.0, "Hf": 0.02, "Sr": 0.0, "V": 0.7}, "threshold_shift_V": 0.231, "largest_force_left_eV_per_angstrom": 0.072, "dopants": {"Sr": {"effective_coordination_number": 5.23, "oxygen_bond_angstrom": 2.551, "share_of_its_oxygens_on_Si": 0.4, "share_of_its_oxygens_on_Hf": 0.45}, "V": {"effective_coordination_number": 3.73, "oxygen_bond_angstrom": 1.703, "share_of_its_oxygens_on_Si": 0.13, "share_of_its_oxygens_on_Hf": 0.53}}, "Si_O_Si_bridges": 45, "oxygens_on_one_Si": 6, "O_O_bonds": 0}, "structure_from_the_learned_potentials": {"cell_angstrom": [10.5, 10.5, 30.0], "elements": "O O O Si O O Si O O Si Si Si O O Si Si O Si O Si O Si Si Si O O Si O Si O O O Si Si O O Si O O Si O O Si O O O O O O O O O O Si O Si Si O O Si O O O O O O O O Si O O O O Hf Hf O O O O O O O O Hf Hf O O Hf O O O Hf O O O O Hf Hf O O O O Hf O Hf O O O Hf O Hf Hf O O O O O Hf Hf Hf O O O Hf Hf O O Hf O Hf O O O Hf O Hf O O O O Hf O Hf O O Sr O Sr O Sr Sr O V O V O O O O V O V O O O O", "tags": "0110111100111100010000100000110111010111101111010000110011100111100010102121122122212112121111111122221112222122121112211221221112222211211222111111111111111111111111", "positions_angstrom": [[9.99, 1.163, 5.589], [7.077, 1.308, 11.236], [2.579, 0.458, 11.504], [6.334, 0.602, 7.379], [9.899, 7.96, 9.567], [4.305, 9.844, 15.46], [9.461, 3.443, 13.771], [1.121, 0.172, 9.354], [8.33, 4.993, 8.082], [7.31, 4.896, 9.346], [0.11, 1.44, 9.377], [4.344, 8.568, 10.087], [7.83, 9.149, 10.674], [0.182, 3.673, 12.712], [10.016, 8.405, 7.97], [2.273, 7.023, 7.199], [2.165, 5.665, 6.301], [4.625, 9.668, 13.917], [5.89, 4.426, 8.666], [10.462, 2.546, 6.379], [2.137, 4.033, 8.371], [7.879, 7.685, 6.156], [4.202, 3.473, 11.311], [8.198, 4.75, 6.465], [9.816, 9.944, 7.469], [5.176, 10.099, 6.827], [4.969, 8.501, 7.049], [7.59, 0.715, 6.361], [7.122, 2.901, 11.662], [7.496, 6.428, 9.968], [8.616, 7.689, 7.594], [5.661, 3.579, 12.044], [1.258, 3.552, 11.534], [8.528, 7.645, 10.534], [2.608, 6.528, 8.724], [7.725, 3.766, 10.422], [9.007, 10.452, 6.144], [2.775, 3.36, 12.139], [3.897, 4.699, 10.283], [7.751, 0.203, 10.176], [4.395, 2.021, 10.623], [3.49, 7.952, 6.605], [4.972, 7.54, 12.809], [8.976, 7.115, 11.983], [9.174, 0.92, 9.887], [4.592, 0.548, 13.037], [8.546, 9.016, 5.392], [9.422, 4.848, 14.628], [6.987, 0.029, 8.744], [0.841, 7.789, 7.249], [8.214, 6.169, 5.622], [1.482, 3.083, 6.018], [4.805, 7.456, 11.187], [4.161, 0.649, 11.45], [6.249, 7.796, 6.311], [5.566, 3.624, 7.267], [2.528, 5.109, 9.511], [5.962, 8.798, 13.411], [0.73, 2.49, 10.464], [2.477, 4.132, 6.786], [10.492, 2.224, 7.961], [8.083, 3.183, 12.946], [4.917, 9.997, 10.605], [2.717, 8.726, 10.13], [5.432, 6.253, 13.562], [5.664, 2.043, 7.579], [4.088, 3.887, 6.638], [4.992, 8.235, 8.638], [1.658, 9.892, 10.702], [6.736, 4.058, 6.218], [1.383, 5.022, 10.707], [9.41, 3.754, 6.035], [3.511, 0.437, 22.594], [8.994, 0.415, 20.517], [2.098, 5.693, 23.079], [7.296, 3.958, 19.137], [2.388, 9.232, 20.904], [8.719, 2.195, 24.558], [8.721, 9.191, 24.56], [2.353, 5.634, 20.878], [0.983, 0.444, 22.793], [6.234, 3.945, 22.794], [0.662, 9.194, 24.605], [6.321, 5.835, 19.274], [10.015, 0.443, 24.186], [10.108, 5.876, 20.344], [4.986, 7.55, 18.864], [2.1, 9.193, 23.079], [1.465, 6.389, 14.461], [8.72, 5.695, 24.561], [9.406, 10.272, 16.379], [8.878, 3.93, 20.439], [7.613, 2.114, 20.85], [4.913, 2.316, 20.243], [7.646, 5.738, 20.941], [4.664, 4.638, 18.656], [3.666, 7.428, 20.463], [6.516, 2.001, 18.942], [8.763, 7.438, 22.601], [3.469, 9.191, 24.552], [8.763, 0.439, 22.602], [0.661, 2.194, 24.606], [1.128, 9.261, 19.271], [4.87, 9.224, 20.81], [1.125, 5.485, 19.059], [6.235, 0.446, 22.793], [3.51, 3.941, 22.595], [0.982, 3.943, 22.791], [4.763, 7.443, 24.18], [10.281, 3.854, 18.946], [7.351, 9.194, 23.086], [2.098, 2.194, 23.078], [7.598, 9.196, 20.981], [5.909, 2.194, 24.607], [4.91, 5.742, 20.786], [2.304, 3.807, 18.977], [10.101, 2.195, 20.799], [4.762, 0.442, 24.179], [10.015, 3.943, 24.185], [0.966, 2.177, 19.297], [2.419, 0.463, 18.933], [0.984, 7.443, 22.792], [6.236, 7.445, 22.795], [3.708, 3.995, 20.466], [4.763, 3.943, 24.18], [5.91, 5.693, 24.608], [3.975, 4.84, 16.031], [6.255, 9.169, 19.383], [7.501, 7.51, 19.03], [7.35, 2.195, 23.085], [3.468, 2.192, 24.549], [3.47, 5.695, 24.55], [0.663, 5.692, 24.605], [10.015, 7.443, 24.185], [10.189, 9.112, 20.771], [8.948, 7.511, 20.464], [3.512, 7.439, 22.594], [2.399, 2.168, 20.933], [10.391, 0.408, 19.04], [8.76, 3.942, 22.602], [7.35, 5.694, 23.087], [5.909, 9.196, 24.607], [3.782, 0.499, 20.441], [2.148, 7.405, 19.04], [8.538, 2.16, 17.361], [7.765, 6.744, 14.079], [1.369, 3.903, 15.314], [3.171, 7.349, 15.988], [0.596, 9.32, 11.688], [3.481, 1.126, 16.775], [0.888, 7.15, 12.186], [1.315, 9.018, 16.903], [5.189, 4.372, 17.011], [9.947, 8.148, 18.45], [10.134, 8.708, 16.787], [3.618, 8.393, 13.376], [5.549, 2.618, 17.142], [6.428, 5.533, 17.048], [0.922, 5.856, 17.082], [9.731, 1.532, 16.451], [0.777, 1.867, 17.111], [0.611, 5.294, 15.429], [7.6, 0.266, 18.997], [9.612, 7.634, 15.655], [5.103, 0.296, 18.751], [9.657, 2.192, 14.792]]}, "structure_after_r2SCAN": {"cell_angstrom": [10.5, 10.5, 30.0], "elements": "O O O Si O O Si O O Si Si Si O O Si Si O Si O Si O Si Si Si O O Si O Si O O O Si Si O O Si O O Si O O Si O O O O O O O O O O Si O Si Si O O Si O O O O O O O O Si O O O O Hf Hf O O O O O O O O Hf Hf O O Hf O O O Hf O O O O Hf Hf O O O O Hf O Hf O O O Hf O Hf Hf O O O O O Hf Hf Hf O O O Hf Hf O O Hf O Hf O O O Hf O Hf O O O O Hf O Hf O O Sr O Sr O Sr Sr O V O V O O O O V O V O O O O", "tags": "0110111100111100010000100000110111010111101111010000110011100111100010102121122122212112121111111122221112222122121112211221221112222211211222111111111111111111111111", "positions_angstrom": [[9.99, 1.163, 5.589], [7.099, 1.31, 11.222], [2.624, 0.466, 11.502], [6.334, 0.602, 7.379], [9.899, 7.947, 9.564], [4.492, 9.899, 15.371], [9.475, 3.439, 13.646], [1.169, 0.172, 9.316], [8.33, 4.993, 8.082], [7.31, 4.896, 9.346], [0.134, 1.421, 9.356], [4.341, 8.574, 10.072], [7.836, 9.148, 10.653], [0.153, 3.699, 12.574], [10.016, 8.405, 7.97], [2.273, 7.023, 7.199], [2.165, 5.665, 6.301], [4.785, 9.687, 13.831], [5.89, 4.426, 8.666], [10.462, 2.546, 6.379], [2.137, 4.033, 8.371], [7.879, 7.685, 6.156], [4.201, 3.472, 11.274], [8.198, 4.75, 6.465], [9.816, 9.944, 7.469], [5.176, 10.099, 6.827], [4.969, 8.501, 7.049], [7.59, 0.715, 6.361], [7.11, 2.903, 11.637], [7.467, 6.434, 9.94], [8.616, 7.689, 7.594], [5.643, 3.55, 12.026], [1.282, 3.552, 11.467], [8.502, 7.636, 10.514], [2.608, 6.528, 8.724], [7.727, 3.76, 10.404], [9.007, 10.452, 6.144], [2.781, 3.345, 12.102], [3.908, 4.709, 10.264], [7.771, 0.2, 10.163], [4.395, 2.034, 10.551], [3.49, 7.952, 6.605], [5.075, 7.544, 12.734], [8.954, 7.085, 11.945], [9.202, 0.902, 9.875], [4.695, 0.583, 12.969], [8.546, 9.016, 5.392], [9.564, 4.789, 14.569], [6.987, 0.029, 8.744], [0.841, 7.789, 7.249], [8.214, 6.169, 5.622], [1.482, 3.083, 6.018], [4.833, 7.454, 11.13], [4.2, 0.668, 11.401], [6.249, 7.796, 6.311], [5.566, 3.624, 7.267], [2.543, 5.11, 9.493], [6.087, 8.803, 13.294], [0.782, 2.461, 10.423], [2.477, 4.132, 6.786], [10.492, 2.224, 7.961], [8.036, 3.263, 12.926], [4.927, 10.007, 10.557], [2.713, 8.726, 10.149], [5.549, 6.232, 13.418], [5.664, 2.043, 7.579], [4.088, 3.887, 6.638], [4.992, 8.235, 8.638], [1.679, 9.928, 10.694], [6.736, 4.058, 6.218], [1.389, 5.019, 10.661], [9.41, 3.754, 6.035], [3.579, 0.665, 22.066], [9.038, 0.629, 19.998], [2.166, 5.922, 22.55], [7.352, 4.194, 18.61], [2.456, 9.468, 20.383], [8.787, 2.423, 24.03], [8.789, 9.419, 24.031], [2.429, 5.871, 20.367], [1.051, 0.672, 22.265], [6.302, 4.174, 22.266], [0.729, 9.423, 24.077], [6.395, 6.068, 18.72], [10.083, 0.672, 23.657], [10.16, 6.082, 19.897], [5.033, 7.766, 18.316], [2.167, 9.422, 22.551], [1.662, 6.258, 14.052], [8.788, 5.924, 24.032], [9.338, 10.3, 16.032], [8.932, 4.164, 19.913], [7.67, 2.337, 20.31], [4.981, 2.559, 19.724], [7.696, 5.977, 20.4], [4.724, 4.87, 18.112], [3.749, 7.662, 19.941], [6.596, 2.209, 18.4], [8.83, 7.666, 22.073], [3.537, 9.42, 24.024], [8.831, 0.668, 22.074], [0.729, 2.423, 24.078], [1.196, 9.489, 18.774], [4.935, 9.443, 20.274], [1.191, 5.71, 18.634], [6.303, 0.674, 22.265], [3.578, 4.169, 22.067], [1.05, 4.172, 22.262], [4.831, 7.672, 23.652], [10.349, 4.093, 18.444], [7.419, 9.423, 22.558], [2.165, 2.423, 22.55], [7.649, 9.402, 20.448], [5.977, 2.422, 24.079], [4.984, 5.971, 20.246], [2.368, 4.029, 18.497], [10.152, 2.414, 20.284], [4.83, 0.671, 23.651], [10.083, 4.172, 23.656], [1.031, 2.406, 18.817], [2.47, 0.7, 18.427], [1.052, 7.671, 22.264], [6.304, 7.674, 22.267], [3.804, 4.222, 19.946], [4.831, 4.172, 23.651], [5.977, 5.922, 24.079], [4.048, 5.004, 15.526], [6.301, 9.395, 18.836], [7.567, 7.743, 18.472], [7.417, 2.423, 22.557], [3.536, 2.42, 24.021], [3.538, 5.923, 24.022], [0.73, 5.921, 24.077], [10.083, 7.671, 23.656], [10.246, 9.334, 20.254], [9.004, 7.732, 19.936], [3.58, 7.668, 22.066], [2.471, 2.384, 20.424], [10.42, 0.615, 18.518], [8.828, 4.17, 22.074], [7.418, 5.923, 22.559], [5.977, 9.424, 24.078], [3.852, 0.74, 19.915], [2.236, 7.639, 18.53], [8.543, 2.316, 16.992], [7.808, 6.646, 14.095], [1.636, 3.822, 15.05], [3.196, 7.493, 15.8], [0.576, 9.417, 11.662], [3.493, 1.399, 16.224], [0.828, 7.198, 11.993], [1.378, 9.268, 16.449], [5.278, 4.577, 16.48], [10.068, 8.228, 17.98], [10.231, 8.812, 16.323], [3.75, 8.422, 13.337], [5.612, 2.828, 16.617], [6.522, 5.772, 16.492], [1.172, 5.998, 16.64], [9.74, 1.547, 16.179], [0.794, 2.03, 16.689], [0.857, 5.215, 15.091], [7.65, 0.46, 18.49], [9.834, 7.722, 15.167], [5.161, 0.549, 18.249], [9.709, 2.09, 14.502]]}, "run_times": ["melt and quench of 2 cells with the learned potential PET-MAD, 64 runs (166 atoms): 2,007 to 5,670 s each on 4 vCPUs (AMD EPYC, Intel Xeon).", "r²SCAN relaxation, 128 runs (166 atoms): 115 to 1,144 s each on 16 vCPUs (AMD EPYC, Intel Xeon).", "HSE06 single point, 4 runs (166 atoms): 723 to 1,045 s each on 16 vCPUs (AMD EPYC, Intel Xeon)."]}